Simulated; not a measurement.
{"property": "hyperfine couplings of a paramagnetic defect, as ESR and ENDOR would see them", "host": "α-Al₂O₃", "formula": "Al2O3", "defect": "Mg on a site of Al next to Y on a site of Al", "symbol": "Mg_Al–Y_Al", "charge": 2, "spin_S": "3/2", "method": "Every coupling is calculated by DFT, and not measured, in the plane-wave PAW program VASP 6.6.1 (a patched build), with the tensors as in Szász, Hornos, Marsman and Gali (Phys. Rev. B 88, 075202). Each is under its method's name: the screened hybrid HSE06; DD-PBE0, an unscreened hybrid with a share of 1/ε∞ = 0.322 of exact exchange (with ε∞ from r²SCAN in our DFT code); the meta-GGA r²SCAN; or the GGA PBEsol. With less exact exchange a trapped carrier tends to spread further. The cell has 190 sites, on r²SCAN's lattice from our DFT code, with the Γ point alone, a cutoff of 405 eV and the PAW files Al_GW, Mg_pv, O and Y_sv. The starting structure and the spin came from an earlier search over sites, shapes and spins, in r²SCAN and HSE06 in our DFT code. HSE06 relaxed it at that spin, aiming at forces under 0.05 eV/Å. Each method was then made self-consistent at that one structure and spin, from HSE06's orbitals. The contact term includes VASP's perturbative term for the core's polarisation at O, which VASP finds with a GGA's potential in every method. It leaves out the frozen core's polarisation at Al, Mg and Y. No zero-field splitting is given, since this method can't give one for spins on heavier atoms or on separate anions. The calculation is scalar-relativistic, with no spin–orbit coupling, and so has no g shift and no orbital term. It has no vibrations either. Nuclear spins, moments and abundances are from EasySpin's table, after Stone (IAEA INDC(NDS)-0658 and 0650).", "lab_check": "For nuclei other than transition-metal guests' own, the method passed its check against 73 measured couplings of 45 centres: HSE06's median error in a coupling's size was 7%, with 65 within 30%. DD-PBE0's was 7%, r²SCAN's 10% and PBEsol's 19%. HSE06's median error in 16 measured quadrupole couplings' sizes was 8%, and 58 of 71 centres had the point group of their source's model. Signs weren't checked, and many of the measured values were read from abstracts or from others' tables. Another 8 measured centres have no finished calculation.", "known_error": "In tests in HSE06 on a few centres, the largest coupling of the atom with the most spin changed by up to 7% in a cell twice as large (5 centres, in SiC, AlN, Si₃N₄ and HfO₂), by up to 3% with a higher cutoff and finer grids (9 centres), and by under 1% when relaxed further (10). In the first two of those tests, weaker couplings changed by up to 11% and 6%. All of those were at the Γ point. For five more centres in smaller cells of InGaZnO₄, In₂O₃ and ZnO, three of them at a mean-value point, the higher cutoff and finer grids changed none by over 4%. In narrower gaps the spin reaches further, and the errors are larger: for Se⁺ in Si, in PBEsol, 512 sites on a mesh changed the nearest Si's coupling by about 20%, and a weaker one by over a factor of two. Each PAW file was tested on a few small radicals or free ions, against all-electron X2C in PySCF in the same functional, with the coupling's operator by our own code. Each isotope below has VASP's error in a for the worst test with s-like spin, and for the worst with pure p or d spin, whose a comes from polarisation alone, where there was such a test. Those errors are percentages of the all-electron HSE06 value, and a positive one lies on the side away from zero. With p or d spin, much of r²SCAN's and PBEsol's difference from HSE06 in a is this error in the core's treatment, so b and the atoms' spins compare the functionals more fairly. The field gradients weren't tested in that way. Quadrupole couplings of B, Zn, Ga, Ge and In may be somewhat off. Searching 61 defects again, with three times the random moves, found a lower state at 7 of their 183 stable charges (4%).", "definitions": "Couplings are for H = S·A·I, with the state's whole spin S, and include the sign of the isotope's magnetic moment. The isotropic part a is the contact term. The axial part b is half of the dipolar principal value of largest size, so an axial tensor has a + 2b along its axis and a − b across it. At g = 2, 28.0 MHz splits a line by 1 mT. Vzz is the electric field gradient's principal value of largest size, and η is |Vxx − Vyy|/|Vzz|. In the methods other than HSE06, b and Vzz are from the principal values whose axes lie nearest to HSE06's. An atom's spin is the net spin, in electrons, of all the space that is nearer to it than to any other atom, so a vacancy's is shared among its neighbours. The parts by angular momentum are those within its PAW sphere, which misses much of a diffuse orbital and can take in some of a neighbour's. Places are in Å from the defect's middle. They and the axes are in the Cartesian frame of the primitive cell below. A small v is a vacancy.", "notes": ["The quadrupole coupling of Al may be somewhat too small, through its PAW file."], "structure_in_HSE06": {"in_words": "One Mg lies 0.36 Å from a 6-fold site of Al, with 5 O at 1.89 to 2.41 Å. One Y lies 0.38 Å from a 6-fold site of Al, with 8 O at 2.07 to 3.00 Å. Those two atoms are 3.41 Å apart.", "atoms_as_element_x_y_z_spin": ["Mg 1.12 -0.70 1.08 0.00", "Y -1.12 0.70 -1.08 0.02", "O 0.16 -2.21 1.65 0.00", "O 2.94 -0.77 1.55 0.02", "O 0.34 1.00 1.48 0.02", "O 0.04 -1.01 -0.58 0.30", "O -3.13 0.61 -0.57 0.00", "O -0.36 2.62 -0.54 0.11", "O 0.33 0.67 -2.82 0.02", "O -1.96 -0.59 -2.79 0.01", "O -1.92 2.03 -2.80 0.01", "O 1.98 -1.98 -0.78 0.62", "O 1.92 0.81 -0.78 0.73", "O -0.44 4.94 -0.81 0.67"]}, "spin_on_all_atoms_by_element": {"HSE06": {"Al": -0.06, "Mg": 0.0, "O": 3.04, "Y": 0.02}, "DD-PBE0": {"Al": -0.06, "Mg": 0.0, "O": 3.05, "Y": 0.01}, "r²SCAN": {"Al": -0.06, "Mg": 0.0, "O": 3.04, "Y": 0.02}, "PBEsol": {"Al": -0.03, "Mg": 0.0, "O": 3.0, "Y": 0.02}}, "isotopes": {"⁸⁹Y": {"I": "1/2", "γ/2π_MHz/T": -2.095, "natural_abundance_percent": 100.0, "tests_on_radicals": {"with pure d spin": "none", "with s-like spin": {"all_electron_a_in_HSE06_MHz": -782, "VASP's_error_percent": {"HSE06": 3, "r²SCAN": 4, "PBEsol": 3}}, "VASP's_error_in_b_in_HSE06_percent": 8}}, "²⁵Mg": {"I": "5/2", "γ/2π_MHz/T": -2.608, "Q_barn": 0.199, "natural_abundance_percent": 10.0, "tests_on_radicals": {"with s-like spin": {"all_electron_a_in_HSE06_MHz": -177, "VASP's_error_percent": {"HSE06": 0, "r²SCAN": -6, "PBEsol": 0}}, "VASP's_error_in_b_in_HSE06_percent": 1}}, "¹⁷O": {"I": "5/2", "γ/2π_MHz/T": -5.774, "Q_barn": -0.0256, "natural_abundance_percent": 0.038, "tests_on_radicals": {"with s-like spin": {"all_electron_a_in_HSE06_MHz": -275, "VASP's_error_percent": {"HSE06": 3, "r²SCAN": 15, "PBEsol": 6}}, "with pure p spin": {"all_electron_a_in_HSE06_MHz": -58.8, "VASP's_error_percent": {"HSE06": 5, "r²SCAN": 69, "PBEsol": 19}}, "VASP's_error_in_b_in_HSE06_percent": 2}}, "²⁷Al": {"I": "5/2", "γ/2π_MHz/T": 11.103, "Q_barn": 0.1466, "natural_abundance_percent": 100.0, "tests_on_radicals": {"with s-like spin": {"all_electron_a_in_HSE06_MHz": 640, "VASP's_error_percent": {"HSE06": -1, "r²SCAN": -5, "PBEsol": 0}}, "with pure p spin": {"all_electron_a_in_HSE06_MHz": -118, "VASP's_error_percent": {"HSE06": 4, "r²SCAN": 11, "PBEsol": -4}}, "VASP's_error_in_b_in_HSE06_percent": 0}}}, "about_the_shells": "No symmetry was imposed on the runs. The approximate point group has those of the crystal's operations that keep the nearby atoms within 0.07 Å (0.2 Å in a flexible network, if its bonds match), and the main spins and their couplings within 15%, in HSE06 or on a mesh if one was run. Spins and tensors are averaged over it, since the supercell and its k-point often have less symmetry than the defect. Where they split like nuclei by more than that, the group found is too low. A shell is the nuclei of one element that lie about as far from the defect's middle and whose principal values match within about 5% of the largest, by symmetry or by chance. Its values are their mean, and its place, neighbours and axis are those of one of them. Only the defect's own atoms, those with the most spin and the most strongly coupled are given, and none that lies nearly as close to the defect's image in the next cell. The values are for one frozen structure, whose spin can be gathered on fewer atoms than ESR finds. A real centre that hops or tunnels between like distortions shows their average, and one on another of the host's sites may differ.", "approximate_point_group": "C1", "shells": [{"nucleus": "⁸⁹Y", "count": 1, "role": "the defect's own", "place_Å": "-1.12 0.70 -1.08", "from_the_nearest_atom_with_the_most_spin_Å": 3.05, "neighbours": "8 O at 2.07 to 3.00 Å", "spin_on_each_atom": {"HSE06": 0.016, "DD-PBE0": 0.014, "r²SCAN": 0.018, "PBEsol": 0.021}, "spin_in_its_sphere_in_HSE06": {"s": 0.003, "p": 0.025, "d": 0.017, "f": 0.005}, "isotropic_a_MHz": {"HSE06": -7.07, "DD-PBE0": -6.88, "r²SCAN": -7.38, "PBEsol": -5.53}, "axial_b_MHz": {"HSE06": -1.32, "DD-PBE0": -1.2, "r²SCAN": -1.5, "PBEsol": -1.62}, "principal_values_in_HSE06_MHz": [-9.7, -6.32, -5.17], "axis_of_b_in_HSE06": "-0.26 0.95 -0.15"}, {"nucleus": "²⁵Mg", "count": 1, "role": "the defect's own", "place_Å": "1.12 -0.70 1.08", "from_the_nearest_atom_with_the_most_spin_Å": 2.52, "neighbours": "5 O at 1.89 to 2.41 Å", "spin_on_each_atom": {"HSE06": -0.001, "DD-PBE0": -0.001, "r²SCAN": -0.001, "PBEsol": 0.002}, "spin_in_its_sphere_in_HSE06": {"s": -0.002, "p": -0.002}, "isotropic_a_MHz": {"HSE06": 1.55, "DD-PBE0": 1.66, "r²SCAN": 1.23, "PBEsol": 0.89}, "axial_b_MHz": {"HSE06": -0.06, "DD-PBE0": -0.06, "r²SCAN": -0.05, "PBEsol": -0.05}, "principal_values_in_HSE06_MHz": [1.63, 1.58, 1.43], "axis_of_b_in_HSE06": "-0.31 -0.38 0.87", "quadrupole_coupling_eQVzz/h_MHz": {"HSE06": 16.5, "DD-PBE0": 16.5, "r²SCAN": 16.4, "PBEsol": 15.0}, "η_in_HSE06": 0.36}, {"nucleus": "¹⁷O", "count": 1, "role": "the one with the most spin in HSE06", "place_Å": "1.92 0.81 -0.78", "neighbours": "3 Al at 1.89 to 2.14 Å", "spin_on_each_atom": {"HSE06": 0.725, "DD-PBE0": 0.773, "r²SCAN": 0.633, "PBEsol": 0.524}, "spin_in_its_sphere_in_HSE06": {"s": 0.012, "p": 0.597}, "isotropic_a_MHz": {"HSE06": -17.4, "DD-PBE0": -19.5, "r²SCAN": -28.4, "PBEsol": -9.03}, "core's_part_of_a_in_HSE06_MHz": 31.8, "axial_b_MHz": {"HSE06": -37.5, "DD-PBE0": -39.8, "r²SCAN": -33.0, "PBEsol": -26.6}, "principal_values_in_HSE06_MHz": [-92.5, 20.3, 20.0], "axis_of_b_in_HSE06": "0.05 -0.57 0.82", "quadrupole_coupling_eQVzz/h_MHz": {"HSE06": -11.9, "DD-PBE0": -12.9, "r²SCAN": -9.96, "PBEsol": -7.38}, "η_in_HSE06": 0.29}, {"nucleus": "¹⁷O", "count": 1, "place_Å": "-0.44 4.94 -0.81", "from_the_nearest_atom_with_the_most_spin_Å": 4.75, "neighbours": "3 Al at 1.87 to 2.02 Å", "spin_on_each_atom": {"HSE06": 0.669, "DD-PBE0": 0.72, "r²SCAN": 0.567, "PBEsol": 0.47}, "spin_in_its_sphere_in_HSE06": {"s": 0.01, "p": 0.562}, "isotropic_a_MHz": {"HSE06": -15.0, "DD-PBE0": -17.0, "r²SCAN": -24.8, "PBEsol": -7.25}, "core's_part_of_a_in_HSE06_MHz": 30.1, "axial_b_MHz": {"HSE06": -35.7, "DD-PBE0": -38.2, "r²SCAN": -30.6, "PBEsol": -24.8}, "principal_values_in_HSE06_MHz": [-86.4, 20.8, 20.7], "axis_of_b_in_HSE06": "-0.04 0.76 -0.65", "quadrupole_coupling_eQVzz/h_MHz": {"HSE06": -11.5, "DD-PBE0": -12.5, "r²SCAN": -9.33, "PBEsol": -7.16}, "η_in_HSE06": 0.26}, {"nucleus": "¹⁷O", "count": 1, "place_Å": "1.98 -1.98 -0.78", "from_the_nearest_atom_with_the_most_spin_Å": 2.79, "neighbours": "3 Al at 1.90 to 1.95 Å, 1 O at 2.18 Å and 1 Mg at 2.41 Å", "spin_on_each_atom": {"HSE06": 0.623, "DD-PBE0": 0.656, "r²SCAN": 0.564, "PBEsol": 0.501}, "spin_in_its_sphere_in_HSE06": {"s": 0.012, "p": 0.529}, "isotropic_a_MHz": {"HSE06": -19.1, "DD-PBE0": -21.2, "r²SCAN": -28.7, "PBEsol": -11.3}, "core's_part_of_a_in_HSE06_MHz": 28.5, "axial_b_MHz": {"HSE06": -33.3, "DD-PBE0": -35.1, "r²SCAN": -30.2, "PBEsol": -25.8}, "principal_values_in_HSE06_MHz": [-85.8, 14.9, 13.5], "axis_of_b_in_HSE06": "0.79 -0.38 -0.49", "quadrupole_coupling_eQVzz/h_MHz": {"HSE06": -9.85, "DD-PBE0": -10.6, "r²SCAN": -8.48, "PBEsol": -6.83}, "η_in_HSE06": 0.22}, {"nucleus": "¹⁷O", "count": 1, "place_Å": "0.04 -1.01 -0.58", "from_the_nearest_atom_with_the_most_spin_Å": 2.62, "neighbours": "2 Al at 1.91 to 1.92 Å, 1 Mg at 2.00 Å, 1 Y at 2.12 Å and 1 O at 2.18 Å", "spin_on_each_atom": {"HSE06": 0.298, "DD-PBE0": 0.286, "r²SCAN": 0.301, "PBEsol": 0.296}, "spin_in_its_sphere_in_HSE06": {"s": 0.01, "p": 0.259}, "isotropic_a_MHz": {"HSE06": -22.9, "DD-PBE0": -24.4, "r²SCAN": -25.3, "PBEsol": -16.1}, "core's_part_of_a_in_HSE06_MHz": 13.9, "axial_b_MHz": {"HSE06": -16.1, "DD-PBE0": -15.6, "r²SCAN": -16.0, "PBEsol": -15.0}, "principal_values_in_HSE06_MHz": [-55.0, -7.62, -5.93], "axis_of_b_in_HSE06": "0.84 -0.54 0.05", "quadrupole_coupling_eQVzz/h_MHz": {"HSE06": -4.67, "DD-PBE0": -4.56, "r²SCAN": -4.46, "PBEsol": -4.09}, "η_in_HSE06": 0.78}, {"nucleus": "¹⁷O", "count": 1, "place_Å": "2.81 1.96 -2.72", "from_the_nearest_atom_with_the_most_spin_Å": 2.43, "neighbours": "4 Al at 1.88 to 2.06 Å", "spin_on_each_atom": {"HSE06": 0.187, "DD-PBE0": 0.161, "r²SCAN": 0.204, "PBEsol": 0.205}, "spin_in_its_sphere_in_HSE06": {"s": 0.005, "p": 0.165}, "isotropic_a_MHz": {"HSE06": -8.7, "DD-PBE0": -9.29, "r²SCAN": -11.1, "PBEsol": -5.11}, "core's_part_of_a_in_HSE06_MHz": 8.96, "axial_b_MHz": {"HSE06": -10.7, "DD-PBE0": -9.42, "r²SCAN": -11.5, "PBEsol": -11.0}, "principal_values_in_HSE06_MHz": [-30.2, 2.12, 1.96], "axis_of_b_in_HSE06": "-0.46 -0.43 0.78", "quadrupole_coupling_eQVzz/h_MHz": {"HSE06": -1.59, "DD-PBE0": -1.27, "r²SCAN": -1.79, "PBEsol": -1.72}, "η_in_HSE06": 0.74}, {"nucleus": "²⁷Al", "count": 1, "place_Å": "3.67 0.72 -1.49", "from_the_nearest_atom_with_the_most_spin_Å": 1.89, "neighbours": "6 O at 1.83 to 2.00 Å", "spin_on_each_atom": {"HSE06": -0.009, "DD-PBE0": -0.009, "r²SCAN": -0.008, "PBEsol": -0.005}, "spin_in_its_sphere_in_HSE06": {"s": -0.003, "p": -0.005, "d": -0.002}, "isotropic_a_MHz": {"HSE06": -8.66, "DD-PBE0": -8.98, "r²SCAN": -7.43, "PBEsol": -6.01}, "axial_b_MHz": {"HSE06": 0.36, "DD-PBE0": 0.39, "r²SCAN": 0.27, "PBEsol": 0.21}, "principal_values_in_HSE06_MHz": [-9.21, -8.84, -7.94], "axis_of_b_in_HSE06": "0.85 0.25 -0.46", "quadrupole_coupling_eQVzz/h_MHz": {"HSE06": -3.1, "DD-PBE0": -3.26, "r²SCAN": -2.79, "PBEsol": -2.75}, "η_in_HSE06": 0.1}], "agreement_between_methods": {"about": "Each is against HSE06. The overlap is 1 − Σ|s − s′|/Σ(|s| + |s′|) over all atoms, and is 1 where their spins are the same. The counts and the mean are over the shells above that have a principal value of 5 MHz or more in HSE06, and the mean is of the changes' sizes, in the principal value whose axis lies nearest to that of HSE06's largest.", "DD-PBE0": {"overlap_of_the_atoms'_spins": 0.96, "shells_with_the_same_sign_of_a": "7 of 7", "same_strongest_shell": true, "mean_change_in_the_largest_principal_value_percent": 5}, "r²SCAN": {"overlap_of_the_atoms'_spins": 0.92, "shells_with_the_same_sign_of_a": "7 of 7", "same_strongest_shell": true, "mean_change_in_the_largest_principal_value_percent": 7}, "PBEsol": {"overlap_of_the_atoms'_spins": 0.83, "shells_with_the_same_sign_of_a": "7 of 7", "same_strongest_shell": false, "mean_change_in_the_largest_principal_value_percent": 24}}, "host_crystal": {"space_group": "R-3c", "primitive_cell_Å": ["-4.7596 0.0000 0.0000", "2.3798 -4.1219 0.0000", "-2.3798 1.3740 4.3321"], "supercell_matrix": [[-2, -3, -1], [0, 2, -1], [3, 0, -1]], "nearest_image_Å": 12.7}, "run_times": ["a rough start in PBEsol or PBEsol+U, an HSE06 relaxation, and the couplings in HSE06 and then in the three other methods, in VASP (190 atoms): 5,466 s on 16 vCPUs (AMD EPYC)."]}